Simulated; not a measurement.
{"formula": "Tl3CmS3", "space_group": "P2_1/m", "property": "electric field gradients and quadrupole couplings", "method": {"name": "r²SCAN+rVV10", "program": "dft", "known_error": "In our tests on 74 crystals, none a known magnet or with a U, 83 quadrupole couplings lay typically 10% from the measured ones, but small ones can be far off, and in four salts with nearly degenerate d orbitals Fe's Mössbauer splittings were mostly 1.6 to 3 times too large."}, "notes": ["The gradients are for atoms at rest. Vzz is the tensor's principal value of largest size. A coupling is the size of eQVzz/h, for the isotope's tabulated quadrupole moment Q (Stone, IAEA, INDC(NDS)-0833, 2021). A site's number counts its element's sites in the structure's order.", "Spin–orbit coupling is left out, which can move the gradients at and beside Tl and Cm. In our tests it moved some heavy elements' by next to nothing, and Bi's in Bi₂Se₃ by over half.", "We haven't compared a gradient at Tl1, Tl2 and Tl3 with measurement, so the known error doesn't cover it.", "The gradients are those of the magnetic state, whose order, uneven filling of the orbitals or slight distortion can give a site a gradient or an asymmetry that the structure's symmetry forbids. Where it makes a site's atoms differ, the largest is given. An NQR line leaves out the hyperfine field of that order, which would split it.", "The remaining notes are on the crystal's structure and ground state.", "Nearly all the compounds of Cm from which the hull is built are copies of like elements' compounds, so a missing competing phase is likelier than usual.", "A non-collinear magnetic order, of which none was calculated, may be lower.", "The gap in r²SCAN+rVV10 is typically 20 to 30% too narrow, by our tests.", "With spin–orbit coupling a gap in r²SCAN+rVV10 is usually too narrow, so it needn't be nearer the real one than the gap without.", "r²SCAN+rVV10 can choose the wrong magnetic order, or give one to a crystal that really has none."], "caution": "Some of these results are doubtful; see the notes after them.", "values": {"sites": {"Tl1": {"Vzz_1e21_V_per_m2": -6.96, "asymmetry": 0.81}, "Tl2": {"Vzz_1e21_V_per_m2": -11.3, "asymmetry": 0.25}, "Tl3": {"Vzz_1e21_V_per_m2": -9.73, "asymmetry": 0.24}, "Cm": {"Vzz_1e21_V_per_m2": null}, "S1": {"Vzz_1e21_V_per_m2": 5.54, "asymmetry": 0.07, "Vzz_axis": "along c (towards a neighbouring Tl)", "isotope": "33S", "quadrupole_coupling_size_MHz": 9.3, "highest_NQR_line_MHz": 4.65}, "S2": {"Vzz_1e21_V_per_m2": -6.07, "asymmetry": 0.02, "Vzz_axis": "towards a neighbouring Cm", "isotope": "33S", "quadrupole_coupling_size_MHz": 10.2, "highest_NQR_line_MHz": 5.09}, "S3": {"Vzz_1e21_V_per_m2": 0.85, "asymmetry": 0.05, "Vzz_axis": "at 57° to its shortest bond (to Cm)", "isotope": "33S", "quadrupole_coupling_size_MHz": 1.42, "highest_NQR_line_MHz": 0.712}}}, "structure": {"cell": {"a": 8.581, "b": 4.082, "c": 11.753, "beta": 96.96}, "sites": [["Tl", "2e", 0.1058, 0.25, 0.3524], ["Tl", "2e", 0.1785, 0.25, 0.8552], ["Tl", "2e", 0.665, 0.25, 0.8834], ["Cm", "2e", 0.6124, 0.25, 0.3825], ["S", "2e", 0.1665, 0.25, 0.6033], ["S", "2e", 0.5794, 0.25, 0.146], ["S", "2e", 0.6119, 0.25, 0.6202]], "relaxed_in": "r²SCAN+rVV10", "starting_structure": "a guess, made by putting other elements into another crystal's structure, with its cell estimated from like compounds, by learned potentials and a fit to DFT's volumes"}, "ground_state": {"method": "r²SCAN+rVV10", "program": "dft", "energy_above_hull_meV_per_atom": 0, "magnetic_order": "antiferromagnetic"}, "notes_on_the_results": {"notes": ["In 10²¹ V/m², Vzz comes out as +7.24 (asymmetry 0.50) at Cm. That isn't given as a value, since the f shell may be partly filled, and this calculation can't be relied on for which of its orbitals are filled.", "By Löwdin's projections, S1's p orbital along the axis of Vzz holds 1.47 electrons, and the two across it 1.59 each on average; S2's p orbital along the axis of Vzz holds 1.63 electrons, and the two across it 1.50 each on average; S3's p orbital along the axis of Vzz holds 1.54 electrons, and the two across it 1.56 each on average. These counts move charge from anions to cations, so they compare only between sites with like neighbours, and to about 0.03 electron. In our tests an imbalance of under 0.2 electron followed the gradient poorly.", "Where the asymmetry is near 1, Vzz's sign and axis say little.", "The remaining notes are on the crystal's structure and ground state.", "The ground state's band edges weren't searched for again with spin–orbit coupling, so its gap with that may be too wide."]}, "run_times": {"this_property": ["r²SCAN+rVV10 single point with electric field gradients (28 atoms, 60 k-points, spin-polarised): 3.9 min on 16 vCPUs (Intel Xeon).", "r²SCAN+rVV10 single point (28 atoms, 60 k-points, spin-polarised): 4.8 min on 16 vCPUs (Intel Xeon).", "Together these used 2.3 vCPU-hours."]}}